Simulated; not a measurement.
{"formula": "CuSiO3·H2O", "space_group": "R-3", "property": "a first look at the mean thermal expansion and, from orthorhombic up, each axis's", "method": {"name": "quasi-harmonic phonons in a learned potential, starting from the crystal as relaxed in r²SCAN", "program": "the learned potential PET-OMat", "settings": {"potential": "PET-OMat"}, "run_in": "PET-OMat", "by_quantity": ["bulk modulus: PET-OMat, Reuss's bound at 300 K, on a structure that the potential relaxed and DFT didn't", "Grüneisen parameter: PET-OMat, quasi-harmonic to first order, on a structure that the potential relaxed and DFT didn't, at 300 K", "heat capacity: PET-OMat, quasi-harmonic to first order, at constant pressure, on a structure that the potential relaxed and DFT didn't, at 300 K", "linear thermal expansion: PET-OMat, quasi-harmonic to first order, on a structure that the potential relaxed and DFT didn't, at 300 K; a mean over directions", "mean linear thermal expansion: PET-OMat, quasi-harmonic to first order, on a structure that the potential relaxed and DFT didn't; a mean over directions"], "in_general": "The potential, not DFT, relaxes the crystal, whose phonons are calculated with it pulled and pushed. Grüneisen's relation gives the expansion, at the volume of 0 K. A potential's phonons can change erratically with strain. Which axis expands most is often wrong. The potential gives the forces and stresses. Our own scripts relax the crystal and take its compliance and force constants by finite differences, phonopy interpolates those, and the scripts sum over the modes.", "caveats": ["This first-order formula was chosen here over the full quasi-harmonic one because it matched measured expansions better, and this crystal may have been among those compared."]}, "caution": "Some of these results are doubtful; see the notes after them.", "structure": {"cell": {"a": 14.58, "c": 7.756}, "sites": [["Cu", "18f", 0.0033, 0.406, 0.4357], ["H", "18f", 0.0279, 0.1521, 0.9547], ["H", "18f", 0.0615, 0.887, 0.1914], ["Si", "18f", 0.0415, 0.8243, 0.5414], ["O", "18f", 0.0189, 0.7191, 0.4357], ["O", "18f", 0.0443, 0.8626, 0.0726], ["O", "18f", 0.0656, 0.5584, 0.3821], ["O", "18f", 0.0716, 0.1806, 0.4166]], "relaxed_in": "r²SCAN", "starting_structure": "a measured one from the Crystallography Open Database"}, "values": {"mean_linear_thermal_expansion_at_300_K_by_a_learned_potential_in_10⁻⁶/K": 7.8, "mean_linear_thermal_expansion_from_300_to_1000_K_by_a_learned_potential_in_10⁻⁶/K": 10.1, "mean_Grüneisen_parameter_at_300_K_by_a_learned_potential": 0.84, "thermal_pressure_coefficient_at_300_K_by_a_learned_potential_in_MPa/K": 2.01, "Reuss_bulk_modulus_at_300_K_by_a_learned_potential_in_GPa": "84.8 (and 87.6 at 0 K without vibrations)", "heat_capacity_at_constant_pressure_at_300_K_by_a_learned_potential_in_J/(K·mol_of_atoms)": 14.9, "thermal_expansion_along_a_at_300_K_by_a_learned_potential_in_10⁻⁶/K": 6.5, "thermal_expansion_along_b_at_300_K_by_a_learned_potential_in_10⁻⁶/K": 6.5, "thermal_expansion_along_c_at_300_K_by_a_learned_potential_in_10⁻⁶/K": 10.4}, "notes_on_the_results": {"notes": ["Thermal expansion, quasi-harmonic to first order, in the learned potential PET-OMat, which learned PBE. The potential itself relaxed the crystal, to 10.23 Å³ per atom, and every value here is for that structure, which DFT didn't relax. The phonons are on a dense mesh, with the crystal pulled and pushed a little. The axes are those of its cell in R-3, with a = 14.75 and c = 7.82 Å. The values along them are very unsure: the length of our pulls alone can part two equivalent directions by 10 × 10⁻⁶/K, as it did when hcp Zr was treated as orthorhombic. It leaves out electrons, spins, defects, melting and other changes of phase, and any anharmonicity beyond the modes' shift with strain. PET-OMat takes no spins as input, and learned mostly from parallel ones.", "At 300 K the mean linear coefficient is 7.8 × 10⁻⁶/K: 6.5 across c and 10.4 along c. The mean coefficient is 2.8 at 100 K, 5.9 at 200 K, 9.0 at 400 K, 9.7 at 500 K, 10.5 at 700 K, 10.9 at 1000 K and 11.1 at 1300 K, and averages 10.1 from 300 to 1000 K. The modes and the stiffness are kept as at 0 K, so a real crystal's coefficient usually rises further when hot.", "At 300 K the coefficient is the mean Grüneisen parameter, 0.84, times the heat capacity, 2.38 J/(K cm³), over three times the bulk modulus, 85.7 GPa by Reuss's bound, all at the volume that zero-point motion gives at 0 K. The first two multiply to the thermal pressure coefficient, by which the pressure rises at fixed volume: 2.01 MPa/K.", "The lowest third of the modes, at 167 cm⁻¹ on average and with 57% of their kinetic energy on O, have a Grüneisen parameter of 0.77, and add 3.8 × 10⁻⁶/K to the mean coefficient. For the middle third (467 cm⁻¹, 63% on O) those are 0.95 and 3.3, and for the highest (1572 cm⁻¹, 59% on H) 0.82 and 0.7.", "If the cell were held, the thermal pressure would grow by 1.87 across c and 2.27 along c, in MPa/K. The compliances that turn that into strain, at the volume of 0 K, are S₁₁ + S₁₂ = 6.00, S₁₃ = −2.09 and S₃₃ = 8.05 per TPa.", "Zero-point motion changes the static crystal's volume by +0.82%, and warming to 300 K by a further +0.37%. That takes the bulk modulus from the static crystal's 87.6 GPa to 84.8. The heat capacity at 300 K is 14.8 J/(K·mol of atoms) at constant volume, and 14.9 at constant pressure."], "on_the_method": {"caveats": ["The phonons are on a dense mesh, with the crystal pulled and pushed a little. The axes are those of its cell in R-3, with a = 14.75 and c = 7.82 Å. The values along them are very unsure: the length of our pulls alone can part two equivalent directions by 10 × 10⁻⁶/K, as it did when hcp Zr was treated as orthorhombic. It leaves out electrons, spins, defects, melting and other changes of phase, and any anharmonicity beyond the modes' shift with strain."]}}, "run_times": {"this_calculation": ["The learned potential PET-OMat, relaxation (48 atoms): 23 s on 4 vCPUs (AMD EPYC).", "The learned potential PET-OMat, relaxation, and quasi-harmonic phonons in supercells (48-atom unit cell): 7.7 min on 16 vCPUs (AMD EPYC).", "Together these used 2.1 vCPU-hours."]}}